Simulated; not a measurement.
{"formula": "MgSiO3", "space_group": "Cmcm", "property": "band gap", "method": {"name": "HSE06, without phonons or spin–orbit coupling, but for the values that name the coupling", "program": "dft"}, "values": {"band_gap_eV": 7.03, "gap_type": "direct", "valence_top_at": "Γ", "conduction_bottom_at": "Γ", "least_direct_gap_eV": 7.03, "band_gap_with_spin_orbit_eV": 7.02}, "measured": ["Measured on MgSiO3 (enstatite, Pbca): band gap 8.8 eV (300 K, normal-incidence specular reflectance)."], "structure": {"cell": {"a": 2.685, "b": 9.093, "c": 6.656}, "sites": [["Mg", "4c", 0, 0.2601, 0.25], ["Si", "4a", 0, 0, 0], ["O", "4c", 0, 0.9272, 0.25], ["O", "8f", 0, 0.3739, 0.5557]], "relaxed_in": "r²SCAN", "starting_structure": "a calculated one from the Materials Project"}, "ground_state": {"method": "r²SCAN", "program": "dft", "energy_above_hull_meV_per_atom": 246, "band_gap_eV": 6.02, "magnetic_order": "none"}, "notes_on_the_results": {"notes": ["The gap with spin–orbit coupling is HSE06's, less the 0.01 eV that the coupling takes from the gap in r²SCAN on this structure.", "The remaining notes are on the crystal's structure and ground state.", "The crystal lies 246 meV per atom above another structure of this formula, a measured one (COD 1548551) in space group P2_1/c."], "on_the_method": {"known_error": "In our tests on 19 crystals other than halides to which it gave over 6 eV, HSE06 missed the measured gap, mostly an edge of absorption, by 0.65 eV on average, and was usually too narrow."}}, "run_times": {"this_property": ["HSE06 single point with band energies (10 atoms, 81 k-points, bands at 6 k-points): 9 s on 16 vCPUs (AMD EPYC).", "r²SCAN+SOC single point with band energies (10 atoms, 120 k-points, with a search for the band edges over many further k-points): 6 s on 16 vCPUs (AMD EPYC).", "Together these used 4.0 vCPU-minutes.", "Of these, the runs added for a study of the band edges with spin–orbit coupling (methods run: r²SCAN+SOC) used 96 vCPU-seconds.", "A calculation may also rest on runs that weren't added for it."]}}